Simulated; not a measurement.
{"formula": "Mg3Pd4Zn", "space_group": "I4/mmm", "property": "electron–phonon coupling and superconductivity", "method": {"name": "Harmonic phonons and their coupling to the electrons by linear response in r²SCAN, without spin–orbit coupling, and then the isotropic Eliashberg equations, with an assumed μ* of 0.13, the conventional value (arXiv:cond-mat/9604124), which we take at the phonons' root mean square energy", "program": "dft", "known_error": "In our tests on 39 superconductors it gave 0.3 to 5.5 times the measured transition temperature, and typically 1.3 times, on 20 its λ was typically 1.5 times the value inferred from experiment, and a few metals that hardly superconduct, or don't, got transitions of up to 12 K."}, "notes": ["The mesh of phonons stands for a supercell 11 Å wide. The electrons' smearing of 0.4 eV, with which the phonons were calculated, can hide a weak charge-density wave. For the sums over the Fermi surface, the phonons and their coupling were interpolated onto a much denser mesh.", "A transition temperature of zero means that none was found down to 0.1 K."], "caution": "Some of these results are doubtful; see the notes after them.", "structure": {"cell": {"a": 4.489, "c": 12.043}, "sites": [["Mg", "2a", 0, 0, 0], ["Mg", "4e", 0, 0, 0.2529], ["Pd", "8g", 0, 0.5, 0.122], ["Zn", "2b", 0, 0, 0.5]], "relaxed_in": "r²SCAN", "starting_structure": "a calculated one from the Alexandria database"}, "values": {"electron_phonon_coupling_lambda": 0.15, "lambda_by_the_element_that_moves": {"Mg": 0.03, "Pd": 0.1, "Zn": 0.02}, "three_lowest_branches_share_of_lambda_percent": 34, "most_strongly_coupled_share_of_the_zone_that_gives_half_of_lambda_percent": 41, "superconducting_temperature_K": 0.0, "superconducting_temperature_at_other_mu_star_K": {"0.10": 0, "0.16": 0}, "superconducting_temperature_anisotropic_K": 0.0, "sommerfeld_coefficient_with_phonon_enhancement_mJ_per_K2_per_mol_of_formula_units": 4.9, "states_of_both_spins_at_fermi_level_per_eV_per_atom": 0.22, "plasma_energy_eV": 6.8, "root_mean_square_fermi_speed_1e6_m_per_s": 1.09, "coupling_weighted_logarithmic_mean_phonon_energy_meV": 14, "coupling_weighted_root_mean_square_phonon_energy_meV": 19, "lambda_times_mean_square_phonon_energy_meV2": 53, "phonon_energy_below_which_half_of_lambda_lies_meV": 14, "highest_phonon_energy_meV": 42}, "ground_state": {"method": "r²SCAN", "program": "dft", "energy_above_hull_meV_per_atom": 7, "magnetic_order": "none"}, "notes_on_the_results": {"notes": ["The values aren't for the structure given, but for the one to which it relaxes again in r²SCAN, where its volume is the same and its cell's proportions change by 19%.", "The density of states is averaged over much less than 0.1 eV, and a mean over that range differs from it.", "With an eighth of the points on the mesh for the Fermi surface, λ comes out within 1%. The full mesh's density of states is within 3% of the converged one. The phonons' own mesh wasn't refined. The phonons were calculated directly at none of the wavevectors that would double the primitive cell, so an instability there could be missed.", "In r²SCAN the crystal relaxed again to a c axis 12% longer than the ground state's. So a difference from a value for the structure given may be partly the structure's."]}, "run_times": {"this_property": ["r²SCAN single point, 2 runs (8 atoms): 11 s (75 k-points) and 14 s (800 k-points) on 4 vCPUs (Intel Xeon).", "r²SCAN relaxation, 2 runs (8 atoms): 34 s (400 k-points, 6 steps) and 61 s (288 k-points, 14 steps) on 4 vCPUs (Intel Xeon).", "r²SCAN DFPT electron–phonon coupling with its ground state, Boltzmann resistivity and Eliashberg equations (8 atoms, 243 k-points, 9-point q-mesh, 4,608-point fine k- and q-mesh): 27 min on 60 vCPUs (Intel Xeon).", "Together these used 27 vCPU-hours."]}}